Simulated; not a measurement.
{"formula": "KZn2AcF8", "space_group": "I-4", "property": "band gap", "method": {"name": "HSE06, without phonons or spin–orbit coupling, but for the values that name the coupling", "program": "dft"}, "notes": ["The change that spin–orbit coupling makes to the gap is from HSE06 made self-consistent with it."], "values": {"band_gap_eV": 7.59, "gap_type": "direct", "valence_top_at": "Γ", "conduction_bottom_at": "Γ", "least_direct_gap_eV": 7.59, "band_gap_with_spin_orbit_eV": 7.52, "least_direct_gap_with_spin_orbit_eV": 7.52}, "structure": {"cell": {"a": 5.568, "c": 12.045}, "sites": [["K", "2a", 0, 0, 0], ["Zn", "2b", 0, 0, 0.5], ["Zn", "2c", 0, 0.5, 0.25], ["Ac", "2d", 0, 0.5, 0.75], ["F", "8g", 0.1444, 0.2447, 0.5901], ["F", "8g", 0.1634, 0.7528, 0.1735]], "relaxed_in": "r²SCAN", "starting_structure": "a calculated one from the Alexandria database"}, "ground_state": {"method": "r²SCAN", "program": "dft", "energy_above_hull_meV_per_atom": 74, "band_gap_eV": 5.87, "band_gap_with_spin_orbit_eV": 5.87, "magnetic_order": "none"}, "notes_on_the_results": {"on_the_method": {"known_error": "In our tests on 19 halides to which it gave over 6 eV, HSE06 was 2 eV narrower than the measured gap on average."}}, "run_times": {"this_property": ["HSE06 single point with band energies (12 atoms, 32 k-points, bands at 2 k-points): 27 s on 16 vCPUs (Intel Xeon).", "HSE06 single point (12 atoms, 3×3×3 k-mesh): 23 s on 16 vCPUs (Intel Xeon).", "HSE06+SOC single point (12 atoms, 3×3×3 k-mesh): 91 s on 32 vCPUs (Intel Xeon).", "Together these used 62 vCPU-minutes."]}}